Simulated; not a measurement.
{"formula": "SrCu2F11", "space_group": "I4/mcm", "property": "refractive index and optical absorption", "method": {"name": "r²SCAN by independent particles, moved to HSE06's gap, without excitons, local fields, phonons or spin–orbit coupling", "program": "dft", "known_error": "We have no test on magnets, and in our tests on 54 other crystals with direct gaps over 1.2 eV, it missed the refractive index measured below the gap by 3% on average."}, "notes": ["The onsets share the error of HSE06's gap. In our tests on 44 magnetic insulators of 3d metals, HSE06 missed the measured gap, mostly an edge of absorption, by 0.7 eV on average, and was usually too wide.", "Coordinates of k are in the reciprocal axes of the conventional cell.", "The remaining notes are on the crystal's structure and ground state.", "DFT overbinds the F₃⁻ ion. In our test of the free ion, F⁻ and F₂ bind by 1.03 eV in CCSD(T), but by 1.76 in r²SCAN and 1.24 in HSE06. So a crystal that holds it can seem more stable than it is, by about that difference for each ion. In our tests on three salts of Br₃⁻ and I₃⁻, which are measured from the solid halogens, r²SCAN and HSE06 differed by under 0.1 eV, against 0.6 to 0.7 for those of F₃⁻.", "r²SCAN can choose the wrong magnetic order, or give one to a crystal that really has none."], "caution": "Some of these results are doubtful; see the notes after them.", "structure": {"cell": {"a": 8.954, "c": 10.492}, "sites": [["Sr", "4a", 0, 0, 0.25], ["Cu", "8h", 0.2057, 0.7057, 0], ["F", "4d", 0, 0.5, 0], ["F", "8h", 0.3579, 0.8579, 0], ["F", "32m", 0.101, 0.2054, 0.382]], "relaxed_in": "r²SCAN", "starting_structure": "a calculated one from the Alexandria database"}, "values": {"refractive_index_at_long_wavelengths": 1.97, "electronic_permittivity": 3.88, "refractive_index_at_589_nm": 2.26, "refractive_index_at_589_nm_by_polarisation": {"across c": 2.45, "along c": 1.82}, "birefringence_at_long_wavelengths": 0.366, "birefringence_at_589_nm": 0.631, "abbe_number": null, "onset_of_direct_absorption_at_1_per_μm_eV": 2.53, "onset_above_band_gap_eV": 0.09, "onset_of_direct_absorption_at_10_per_μm_eV": 2.7, "direct_absorption_at_589_nm_per_μm": 0, "efficiency_of_an_ideal_solar_cell_0.5_μm_thick_by_direct_absorption_percent": 11.7}, "ground_state": {"method": "r²SCAN", "program": "dft", "energy_above_hull_meV_per_atom": 115, "magnetic_order": "antiferromagnetic"}, "notes_on_the_results": {"notes": ["Every transition is moved up by 1.43 eV, which makes the least direct gap 2.45 eV, as in HSE06. That is also its band gap, to within 0.02 eV.", "The transition across r²SCAN's least direct gap, at a point near k = (0.75, 0.25, 0.02), is forbidden or nearly so: its Kane energy 2|p|²/m is under 0.01 eV. No transition at that point up to 3.0 eV higher has a mean Kane energy of 1 eV.", "The polarisations' onsets lie close together: their spread, from where one reaches 1 per μm to where all do, is 0.04 eV.", "Up to 9 eV, the mean ε₂, smoothed by 0.1 eV, has 5 peaks, of which the lowest in energy and the most prominent are 4.5 at 2.8 eV, 8.5 at 3.4 eV, 6.9 at 3.9 eV and 7.1 at 6.0 eV.", "The mean index rises by 0.5407 from 656 to 486 nm, for an Abbe number of 2.3, which doesn't count, since the crystal absorbs at or near those wavelengths.", "Sunlight (AM1.5G) offers 7.0 mA/cm² above the band gap of 2.44 eV, of which a film 500 nm thick on a mirror, with no reflection at its front, absorbs 6.0. With only the radiative loss of a perfect absorber with that gap, a film's efficiency would be 11.7%. That is as uncertain as the absorption near the edge.", "The shift exceeds the gap that it corrects, so the strength of the absorption near the edge is uncertain. Where that absorption is strong, the index is uncertain too, even at long wavelengths. In a magnet one shift for all transitions is crude, and those within an ion's own shell, which colour many such crystals, are missing.", "The remaining notes are on the crystal's structure and ground state.", "Without a U, the gap in r²SCAN of a compound with moments on an open d shell can be several times too narrow."]}, "run_times": {"this_property": ["HSE06 single point with band energies (28 atoms, 16 k-points, bands at 5 k-points, spin-polarised): 65 s on 16 vCPUs (AMD EPYC).", "r²SCAN single point with independent-particle optics (28 atoms, 5×5×5 k-mesh, 223 bands, k·p interpolation between the k-points, spin-polarised): 80 s on 16 vCPUs (AMD EPYC).", "r²SCAN single point with independent-particle optics (28 atoms, 5×5×5 k-mesh, 1 k-point for the optics, 47 empty bands, spin-polarised): 55 s on 16 vCPUs (AMD EPYC).", "Together these used 53 vCPU-minutes."]}}